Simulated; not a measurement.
{"formula": "SrCa10Ag3", "space_group": "Fm-3m", "property": "relaxed structure and formation energy", "method": {"name": "r²SCAN", "program": "dft", "known_error": "On alloys and other crystals with few anions or none in our tests, it missed measured formation enthalpies by 0.05 eV per atom and volumes by 1.5% on average. Its competing phases and elements may have used any of our builds. Put on one zero, their energies agreed within 0.13 meV per atom in nine of ten, but about one magnetic run in fifty ended in another state."}, "notes": ["A learned potential took the relaxation's first steps, and DFT finished it. No distortion of lower symmetry was looked for, except any that an order of spins or orbitals brings, so the crystal may be unstable against one.", "The hull is built from a list of measured and predicted phases of these elements, in the same method. Most of those were relaxed by a learned potential and then loosely by DFT, which in a few left the potential's cell as it was.", "In our tests the cohesive energies of 22 transition metals missed by 0.4 eV per atom on average, and a compound carries its elements' errors in proportion.", "The states at the Fermi level are averaged over about 0.1 eV.", "A label such as Ca1 counts that element's sites, in the structure's order.", "The formation energy is relative to fcc Sr (ferromagnetic in r²SCAN, unlike the real metal; the moments lower that metal by about 8 meV per Sr atom), fcc Ca and fcc Ag.", "Our list of phases has no other structure of this formula, so none was compared."], "values": {"formation_energy_eV_per_atom": -0.108, "energy_above_hull_meV_per_atom": 46, "cohesive_energy_eV_per_atom": 2.34, "band_gap_eV": 0.0, "states_at_fermi_level_per_eV_per_atom": 0.84, "unenhanced_sommerfeld_coefficient_mJ_per_K2_per_mol_of_atoms": 1.97, "density_g_per_cm3": 2.56, "volume_Å3_per_atom": 37.58, "magnetic_order": "none", "dimensions_of_bonding": 3, "is_polar": false, "nearest_neighbours_Å": {"Ca–Ag": 3.19, "Sr–Ca": 3.81}, "neighbours": {"Sr": "16 Ca (4 at 3.81 and 12 at 4.44 Å)", "Ca1": "3 Ag at 3.19 Å, 9 Ca (3 at 3.67 and 6 at 4.06 Å) and 1 Sr at 3.81 Å", "Ca2": "2 Ag at 3.19 Å (153° apart), 9 Ca (1 at 3.72, 4 at 3.85 and 4 at 4.06 Å) and 2 Sr at 4.44 Å", "Ag": "8 Ca at 3.19 Å [square antiprism]"}, "lowest_mixture_of_other_formulas": [{"formula": "Ca3Ag", "space_group": "Pnma", "share_of_atoms": 0.857, "formation_energy_eV_per_atom": -0.178, "structure_is_by_analogy": true}, {"formula": "Sr2Ca", "space_group": "P-3m1", "share_of_atoms": 0.107, "formation_energy_eV_per_atom": -0.01, "structure_is_from": "our own calculations"}, {"formula": "Ca", "share_of_atoms": 0.036}], "energy_above_that_mixture_meV_per_atom": 46}, "structure": {"cell": {"a": 16.146}, "sites": [["Sr", "8c", 0.25, 0.25, 0.25], ["Ca", "32f", 0.3862, 0.3862, 0.3862], ["Ca", "48h", 0, 0.1686, 0.1686], ["Ag", "24e", 0.2717, 0, 0]], "relaxed_in": "r²SCAN", "before_relaxation": {"source": "a calculated one from the Alexandria database", "space_group": "Fm-3m", "cell": {"a": 16.122}, "sites": [["Sr", "8c", 0.25, 0.25, 0.25], ["Ca", "32f", 0.3854, 0.3854, 0.3854], ["Ca", "48h", 0, 0.1687, 0.1687], ["Ag", "24e", 0.272, 0, 0]]}}, "notes_on_the_results": {"notes": ["No moments survive from a start with parallel spins. The first, coarse run had moments, which died in the relaxation."]}, "run_times": {"relaxation_and_ground_state": ["The learned potential PET-MAD, first guess at the structure, which DFT may not use (28 atoms): 14 s on 4 vCPUs (AMD EPYC).", "r²SCAN single point, 2 runs (28 atoms): 21 s (3×3×3 k-mesh, light settings) and 63 s (2×2×2 k-mesh, spin-polarised) on 4 vCPUs (Intel Xeon).", "r²SCAN single point (28 atoms, 3×3×3 k-mesh, spin-polarised, light settings): 23 s on 16 vCPUs (Intel Xeon).", "r²SCAN relaxation, 2 runs (28 atoms): 22 s (5×5×5 k-mesh, 2 steps) and 2.4 min (4×4×4 k-mesh, spin-polarised, 5 steps) on 16 vCPUs (Intel Xeon).", "r²SCAN single point with band energies (28 atoms, 4×4×4 k-mesh, bands at 20 k-points): 34 s on 16 vCPUs (Intel Xeon).", "Together these used 67 vCPU-minutes."]}}